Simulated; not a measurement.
{"formula": "Cu2CdSnS4", "space_group": "I-42m", "property": "vacancy", "of": {"defect": "Cd vacancy", "charge": 0}, "method": {"name": "r²SCAN supercell, relaxed in a fixed cell", "program": "dft", "known_error": "In 25 pure metals the vacancy's energy was 0.3 eV from the measured one on average and up to 1.1 eV off, and five vacancies other than O's in compounds with a gap were 0.2 to 1.1 eV too low; no alloy or metallic compound was checked, and of magnetic compounds only two oxides, whose O vacancies were 0.3 and 0.9 eV too high."}, "notes": ["It is in a supercell of 64 atoms that repeats every 11.2 Å.", "In the compound the chemical potential of Cd is at most its element's, and wherever it is lower, the vacancy costs less by as much.", "This functional tends to spread holes that may really be localised, with a distortion and a deep level, and no starting structure was made to localise a single one.", "Only the neutral defect was calculated, though in a crystal with a gap a charged one may cost less.", "The values leave out spin–orbit coupling.", "The remaining notes are on the crystal's structure and ground state.", "r²SCAN puts Cu's and Ag's filled d levels too high, so such a compound's gap is typically 0.6 to 1.1 eV too narrow, and can close."], "caution": "Some of these results are doubtful; see the notes after them.", "values": {"formation_energy_with_its_atom_put_in_its_element_eV": 1.95, "the_same_with_no_atom_moved_eV": 2.34, "element_as": "hcp Cd (space group P6_3/mmc)", "change_of_net_moment_muB": 0.0}, "structure": {"cell": {"a": 5.582, "c": 10.882}, "sites": [["Cu", "4d", 0, 0.5, 0.25], ["Cd", "2a", 0, 0, 0], ["Sn", "2b", 0, 0, 0.5], ["S", "8i", 0.2416, 0.2416, 0.3603]], "relaxed_in": "r²SCAN", "starting_structure": "a calculated one from the Materials Project"}, "ground_state": {"method": "r²SCAN", "program": "dft", "energy_above_hull_meV_per_atom": 6, "magnetic_order": "none"}, "notes_on_the_results": {"notes": ["Relaxing moves the nearest atoms: 4 S by 0.17 Å inwards.", "The crystal's gap in r²SCAN is 0.29 eV, and the vacancy leaves 2.0 holes in the valence band or near it. Electrons or holes crowd the band of so small a cell, and an estimate of that, 0.15 eV, has been taken off the energy. Even so, the vacancy's energy can lie 0.5 eV from a lone one's.", "A learned potential (PET-OMat) gave DFT its first guess, and found no other low minimum by pushing the atoms around this vacancy. Two further starting structures for DFT had a new bond between two of the vacancy's anions. Those gave no clearly lower form."]}, "run_times": {"this_property": ["The learned potential PET-OMat, relaxations of a supercell with a vacancy (63 atoms, 1 defect position): 27 s on 16 vCPUs (AMD EPYC).", "r²SCAN relaxation in a fixed cell, 4 runs (2×2×2 k-mesh): from 24 s (64 atoms, 5 steps) to 68 s (63 atoms, 9 steps) on 16 vCPUs, summing to 2.7 min.", "r²SCAN single point, 7 runs (63 atoms): from 33 s to 56 s (both of those: 2×2×2 k-mesh, spin-polarised) on 16 vCPUs (AMD EPYC), summing to 5.0 min.", "r²SCAN single point, 2 runs: 6 s (8 atoms, 4×4×4 k-mesh) and 33 s (63 atoms, 2×2×2 k-mesh) on 4 vCPUs (AMD EPYC).", "Together these used 2.2 vCPU-hours.", "Its runs, timed or not, include those on the perfect crystal, but not any shared ones behind its element's energy."]}}